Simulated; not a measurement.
{"formula": "Ca(XeF2)4(AsF6)2", "space_group": "P2_1", "property": "band gap", "method": {"name": "HSE06, without phonons or spin–orbit coupling, but for the values that name the coupling", "program": "dft"}, "notes": ["The change that spin–orbit coupling makes to the gap is from HSE06 made self-consistent with it.", "HSE06's band edges weren't searched for again with the coupling, so its gap with that may really be narrower.", "Coordinates of k are in the reciprocal axes of the conventional cell."], "caution": "The crystal's structure or ground state is in some doubt; see the notes after the results.", "structure": {"cell": {"a": 8.16, "b": 14.756, "c": 8.323, "beta": 111.69}, "sites": [["Ca", "2a", 0.1465, 0.0032, 0.0857], ["As", "2a", 0.2045, 0.4288, 0.3516], ["As", "2a", 0.2959, 0.1775, 0.7958], ["Xe", "2a", 0.1489, 0.7264, 0.0334], ["Xe", "2a", 0.2712, 0.9144, 0.6015], ["Xe", "2a", 0.327, 0.4502, 0.8813], ["Xe", "2a", 0.5042, 0.1704, 0.4026], ["F", "2a", -0.0049, 0.4297, 0.175], ["F", "2a", 0.0797, 0.6016, 0.9258], ["F", "2a", 0.0891, 0.4194, 0.8841], ["F", "2a", 0.1315, 0.3364, 0.4322], ["F", "2a", 0.1185, 0.5015, 0.4635], ["F", "2a", 0.1277, 0.2554, 0.7535], ["F", "2a", 0.1692, 0.1, 0.8696], ["F", "2a", 0.2005, 0.1327, 0.591], ["F", "2a", 0.2257, 0.8477, 0.1431], ["F", "2a", 0.222, 0.9842, 0.377], ["F", "2a", 0.26, 0.1374, 0.2282], ["F", "2a", 0.2654, 0.5213, 0.2573], ["F", "2a", 0.2853, 0.3576, 0.2318], ["F", "2a", 0.3251, 0.8477, 0.8224], ["F", "2a", 0.2595, 0.7058, 0.4324], ["F", "2a", 0.4064, 0.4286, 0.5222], ["F", "2a", 0.423, 0.2517, 0.7289], ["F", "2a", 0.4372, 0.9886, 0.1257], ["F", "2a", 0.3922, 0.2189, 0.0047], ["F", "2a", 0.4613, 0.0957, 0.8443]], "relaxed_in": "r²SCAN+rVV10", "starting_structure": "a measured one from the Crystallography Open Database"}, "values": {"band_gap_eV": 4.77, "gap_type": "indirect", "valence_top_at": "Γ", "conduction_bottom_at": "zone-boundary point k = (0.5, 0, −0.5)", "least_direct_gap_eV": 4.81, "least_direct_gap_at": "zone-boundary point k = (0.5, 0, −0.5)", "band_gap_with_spin_orbit_eV": 4.57, "least_direct_gap_with_spin_orbit_eV": 4.61}, "ground_state": {"method": "r²SCAN+rVV10", "program": "dft", "energy_above_hull_meV_per_atom": 9, "band_gap_eV": 3.46, "band_gap_with_spin_orbit_eV": 3.31, "magnetic_order": "none"}, "notes_on_the_results": {"notes": ["The remaining notes are on the crystal's structure and ground state.", "The crystal's relaxation moved far from the starting structure.", "Its volume ends 8% smaller than in the measured structure from which it began. The calculation leaves out thermal and zero-point expansion.", "The ground state's band edges weren't searched for again with spin–orbit coupling, so its gap with that may be too wide."], "on_the_method": {"known_error": "In our tests on ten ionic halides to which it gave 4 to 6 eV, HSE06 was 1.1 to 2.6 eV narrower than the measured band gap."}}, "run_times": {"this_property": ["HSE06 single point with band energies, 2 runs (54 atoms): 35 s (4 k-points, bands at 2 k-points) and 50 s (6 k-points, bands at 6 k-points) on 32 vCPUs (AMD EPYC).", "HSE06+SOC single point with band energies (54 atoms, 4 k-points, bands at 2 k-points): 4.0 min on 32 vCPUs (AMD EPYC).", "Together these used 2.9 vCPU-hours."]}}